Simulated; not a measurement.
{"formula": "Sr3Al2TiO9", "space_group": "P-3m1", "property": "electric field gradients and quadrupole couplings", "method": {"name": "r²SCAN", "program": "dft", "known_error": "In our tests on 74 crystals, none a known magnet or with a U, 83 quadrupole couplings lay typically 10% from the measured ones, but small ones can be far off, and in four salts with nearly degenerate d orbitals Fe's Mössbauer splittings were mostly 1.6 to 3 times too large."}, "notes": ["The gradients are for atoms at rest. Vzz is the tensor's principal value of largest size. A coupling is the size of eQVzz/h, for the isotope's tabulated quadrupole moment Q (Stone, IAEA, INDC(NDS)-0833, 2021). A site's number counts its element's sites in the structure's order.", "The gradients are those of the magnetic state, whose order, uneven filling of the orbitals or slight distortion can give a site a gradient or an asymmetry that the structure's symmetry forbids. Where it makes a site's atoms differ, the largest is given. An NQR line leaves out the hyperfine field of that order, which would split it.", "The remaining notes are on the crystal's structure and ground state.", "r²SCAN can give a metal moments that are too large, or that the real one lacks, and can choose the wrong order."], "caution": "Some of these results are doubtful; see the notes after them.", "structure": {"cell": {"a": 5.424, "c": 6.646}, "sites": [["Sr", "1a", 0, 0, 0], ["Sr", "2d", "1/3", "2/3", 0.3325], ["Al", "2d", "1/3", "2/3", 0.8362], ["Ti", "1b", 0, 0, 0.5], ["O", "3e", 0.5, 0, 0], ["O", "6i", 0.1691, 0.8309, 0.6701]], "relaxed_in": "r²SCAN", "starting_structure": "a calculated one from the Alexandria database"}, "values": {"sites": {"Sr1": {"Vzz_1e21_V_per_m2": 0.26, "asymmetry": 0.0, "isotope": "87Sr", "quadrupole_coupling_size_MHz": 1.88, "highest_NQR_line_MHz": 0.314}, "Sr2": {"Vzz_1e21_V_per_m2": -0.09, "asymmetry": 0.0, "isotope": "87Sr", "quadrupole_coupling_size_MHz": 0.688, "highest_NQR_line_MHz": 0.115}, "Al": {"Vzz_1e21_V_per_m2": 0.03}, "Ti": {"Vzz_1e21_V_per_m2": -0.24, "asymmetry": 0.0, "isotope": "49Ti", "quadrupole_coupling_size_MHz": 1.41, "highest_NQR_line_MHz": 0.302}, "O1": {"Vzz_1e21_V_per_m2": -1.09, "asymmetry": 0.15, "isotope": "17O", "quadrupole_coupling_size_MHz": 0.675, "highest_NQR_line_MHz": 0.202}, "O2": {"Vzz_1e21_V_per_m2": 0.4, "asymmetry": 0.43, "isotope": "17O", "quadrupole_coupling_size_MHz": 0.247, "highest_NQR_line_MHz": 0.072}}}, "ground_state": {"method": "r²SCAN", "program": "dft", "energy_above_hull_meV_per_atom": 59, "magnetic_order": "ferromagnetic", "kind_of_order_is_decided_in_this_method": false}, "notes_on_the_results": {"notes": ["By Löwdin's projections, Al's p orbital along the axis of Vzz holds 0.44 electrons, and the two across it 0.44 each on average. These counts move charge from anions to cations, so they compare only between sites with like neighbours, and to about 0.03 electron. In our tests an imbalance of under 0.2 electron followed the gradient poorly.", "At Sr1, Sr2, Ti, O1 and O2, a coarser mesh of k-points may change the gradient by up to a quarter, or by 0.04 × 10²¹ V/m² where it is small.", "At Al the asymmetry comes out as 0.00, with Vzz along c, and 27Al's coupling and highest NQR line as 0.116 and 0.035 MHz. Only Vzz is given as a value, and it shows only that the gradient is near zero, since in a metal so small a one may be mostly the k-mesh's noise.", "The remaining notes are on the crystal's structure and ground state.", "The magnetic order is undecided, since the lowest states are too close to rank with confidence.", "The ground state's Fermi level lies about 0.7 eV below a gap of about 3.1 eV, with 2 holes between them for every 15 atoms. The crystal's carriers and moments are those of holes in its anions' p bands. A functional without exact exchange spreads such holes too far, and so can a hybrid on the same symmetric structure. A real crystal would probably trap them, on single anions or in bonds between two, and not be a magnetic metal."]}, "run_times": {"this_property": ["r²SCAN single point with electric field gradients, 2 runs (15 atoms, spin-polarised): 19 s (486 k-points) and 30 s (1,152 k-points) on 16 vCPUs (AMD EPYC).", "r²SCAN single point (15 atoms, 486 k-points, spin-polarised): 23 s on 16 vCPUs (AMD EPYC).", "Together these used 19 vCPU-minutes."]}}